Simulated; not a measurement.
{"formula": "Cs7Fe4S8", "space_group": "Cc", "property": "band gap and magnetic moments under pressure", "method": {"name": "r²SCAN+rVV10, from cells of slightly less and more volume with the shape and atoms relaxed, at 0 K", "program": "dft", "known_error": "In our tests of r²SCAN on nine mostly stiff crystals without moments, the gap's dE/d ln V was on average 1.0 eV from the measured one and its dE/dP 7 meV per GPa, though a soft crystal's error per GPa can be many times that, and those tests say nothing of a magnet's slopes."}, "notes": ["The remaining notes are on the crystal's structure and ground state.", "r²SCAN's large moments can open a gap in a chalcogenide or pnictide of Fe, Co or Ni that is really a metal, as FeSe is, though a real gap may also be over twice as wide.", "r²SCAN+rVV10 can choose the wrong magnetic order, or give one to a crystal that really has none.", "r²SCAN puts the magnetic metals Cr, Fe and Co too low in energy beside many of their compounds, so this crystal's energy above the hull may be too high."], "caution": "Some of these results are doubtful; see the notes after them.", "values": {"gap_slope_with_pressure_meV_per_GPa": 21.4, "gap_slope_with_log_volume_eV": -0.47, "least_direct_gap_slope_with_log_volume_eV": 0.64, "log_moment_slope_with_log_volume": 0.1, "hydrostatic_bulk_modulus_GPa": 22.1}, "structure": {"cell": {"a": 18.727, "b": 8.528, "c": 16.646, "beta": 117.3}, "sites": [["Cs", "4a", 0, 0.2264, 0], ["Cs", "4a", 0.0097, 0.228, 0.2355], ["Cs", "4a", 0.0116, 0.2546, 0.4739], ["Cs", "4a", 0.2466, 0.243, 0.0972], ["Cs", "4a", 0.2548, 0.2454, 0.3483], ["Cs", "4a", 0.2719, 0.2445, 0.6268], ["Cs", "4a", 0.2778, 0.2617, 0.8783], ["Fe", "4a", 0.0654, 0.1562, 0.7078], ["Fe", "4a", 0.0734, 0.3873, 0.8312], ["Fe", "4a", 0.453, 0.1276, 0.151], ["Fe", "4a", 0.4537, 0.3443, 0.2613], ["S", "4a", 0.0902, 0.4226, 0.7041], ["S", "4a", 0.0913, 0.1248, 0.8587], ["S", "4a", 0.1435, 0.0033, 0.6706], ["S", "4a", 0.1523, 0.4628, 0.4417], ["S", "4a", 0.3729, 0.0253, 0.5351], ["S", "4a", 0.378, 0.4995, 0.3009], ["S", "4a", 0.4277, 0.395, 0.1104], ["S", "4a", 0.4382, 0.078, 0.2817]], "relaxed_in": "r²SCAN+rVV10", "starting_structure": "a calculated one from the Materials Project"}, "ground_state": {"method": "r²SCAN+rVV10", "program": "dft", "energy_above_hull_meV_per_atom": 4, "band_gap_eV": 0.81, "magnetic_order": "ferrimagnetic", "kind_of_order_is_decided_in_this_method": false}, "notes_on_the_results": {"notes": ["With 2% less and more volume (steps of 0.02 in ln V), and the shape and atoms relaxed, in the same magnetic order, the pressure changes by +0.47 and −0.42 GPa, which is a bulk modulus of 22.1 GPa. Each 1% of volume changes a by 0.35%, b by 0.30% and c by 0.35%, and the angles too.", "The r²SCAN+rVV10 gap changes by +9 meV when squeezed and by −10 meV when stretched, so dE/d ln V is −0.47 eV and dE/dP is 21.4 meV per GPa.", "The least direct gap changes by −13 meV when squeezed and by +12 meV when stretched, so its dE/d ln V is 0.64 eV and its dE/dP is −29.1 meV per GPa.", "The integral of the spin density's size, which is 0.81 μB per atom, changes by −0.21% when squeezed and by +0.20% when stretched, so d ln m/d ln V is 0.10. The net moment doesn't change.", "A slope of under 1 eV in the volume is within the method's error, so even its sign is unsure.", "The remaining notes are on the crystal's structure and ground state.", "The crystal's relaxation began in space group C2/c with 38 atoms in the primitive cell, and didn't keep that symmetry.", "The magnetic order is undecided, since the lowest states are too close to rank with confidence."]}, "run_times": {"this_property": ["r²SCAN+rVV10 relaxation in a fixed cell, 7 runs (38 atoms, 50 k-points, spin-polarised): from 2.6 min (1 step) to 10 min (6 steps) on 16 vCPUs (Intel Xeon), summing to 52 min.", "r²SCAN+rVV10 single point with band energies, 3 runs (38 atoms, 50 k-points, bands at 35 k-points, spin-polarised): 3.5 min each on 16 vCPUs (Intel Xeon), summing to 11 min.", "Together these used 17 vCPU-hours."]}}